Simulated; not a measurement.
{"material": "amorphous Si₀.₉Zn₀.₁O₁.₉ on monolayer MoS₂", "family": "amorphous insulators on monolayer channels", "design": {"channel": "MoS2", "host": "Si", "guest": "Zn", "share": 0.1, "nitrogen": 0}, "what": "one periodic stack of amorphous Si₀.₉Zn₀.₁O₁.₉ and monolayer MoS₂, with two interfaces", "formula": "Mo12Zn4H8O88S24Si40", "method": "A stack is periodic, with one perfect trigonal prismatic sheet of 12 formula units between the two faces of a film of the insulator. The film was melted and quenched alone by the learned potential PET-MAD, with every mass set to 25 u, and four hydrogens on each face, which extra anions balance (two H₂O in an oxide). Restraints kept it within 21 Å, the anions apart, and each hydrogen on an anion near its face. That potential, with D3's dispersion, laid the sheet on the film and set the stack's height. Then r²SCAN+rVV10 relaxed its atoms for up to about eight steps at Γ, and r²SCAN at one other k-point lined up the sheet and the film's middle by the potentials at their atoms. The insulator's edges are medians over 6 cells of the glass alone, which PET-MAD quenched and r²SCAN relaxed. They are from PBE0 with 1/ε∞ of exact exchange, in one snapshot of PET-MAD's zero-point and 300 K vibrations. The sheet is cut from the 2H crystal, as r²SCAN+rVV10 relaxes that. Its edges are the free sheet's in HSE06, each moved as spin–orbit coupling moves r²SCAN's. The code is our DFT code, but for the crystal, the spin–orbit shifts and the glass's ε∞, which are VASP's.", "check_against_measurements": {"summary": "This method failed its check, against 20 barriers for holes by photoemission on MoS₂ and WS₂ of one or more layers. A change of insulator was 1.31 eV off (root mean square), where 0.5 was allowed and predicting no change gives 1.28. The values were 1.0 eV off, and the worst, one each of TiO₂ and ZnO, 2.5 eV. Three changes of channel on silica were 0.95 eV off, against 0.57. Six conduction edges by internal photoemission were from 0.4 eV too low to 1.4 eV too high. These figures are from before hydrogen was tethered to the anions in the melt. The channel's gap, which the barrier for electrons subtracts, is unchecked, as are the density, the permittivity and the bonds.", "properties": {}}, "caveats": ["The barriers rest on the dipoles of the film's faces, which the potential and the assumed amount of hydrogen set, and the standard errors leave that out. The potential feels no long-range field, and nothing keeps a film unpolarised. So a stack's barriers are for the film's middle, between faces whose own can differ by 2 eV. An insulator that is grown on a sheet may meet it quite differently, and its screening of the sheet's gap isn't included.", "A stack has a gap if r²SCAN gives it over 0.3 eV at its one k-point. The others are averaged in, and the mean is unsound if they are the majority.", "By our own rule, a cell is partly crystallised if its cations' strongest Bragg peak is over half a perfect crystal's. Glassy ones have 0.15 to 0.4 of it, and some lie between.", "The hybrid's gaps of these glasses can miss those of real films by about 2 eV either way. Silica's is 9.9 eV against a measured 8.9 (Afanas'ev and Stesmans, 2000).", "The quick quench leaves defects in some films, such as molecules of water, or silicon with under four anions."], "against_photoemission": "This very pair wasn't compared. In the check's SiO₂ on monolayer MoS₂, the insulator's conduction edge over the channel's valence edge is 1.41 eV above one group's measured value. In the check's SiO₂ on multilayer MoS₂, the insulator's conduction edge over the channel's valence edge is 0.97 eV above one group's measured value. This design may miss by another amount.", "this_stack": {"electron_barrier_ev": 0.248, "hole_barrier_ev": 6.568, "r2scan_gap_at_one_k_point_ev": 1.94}, "mean_of_all_stacks": {"electron_barrier_ev": 2.503, "hole_barrier_ev": 4.311, "percent_with_a_gap": 100.0}, "partly_crystallised": false, "strongest_bragg_peak_of_the_cations": 0.229, "closest_pair_across_without_hydrogen": {"atoms": "S–Zn", "angstrom": 2.67}, "hydrogens_on_no_anion": 0, "oxygens_with_two_or_more_hydrogens": 2, "silicons_with_under_four_anions": 0, "quench_ps": 13.8, "structure_from_learned_potential": {"lattice_angstrom": [[11.0, 0.0, 0.0], [-5.5, 9.526, 0.0], [0.0, 0.0, 27.573]], "sites_fractional": [["Mo", 0.1734, 0.6661, 0.0449], ["S", 0.84, 0.3333, 0.9893], ["S", 0.8413, 0.3337, 0.1014], ["Mo", 0.3402, 0.9998, 0.0452], ["S", 0.0068, 0.6657, 0.9884], ["S", 0.0076, 0.6665, 0.1015], ["Mo", 0.1731, 0.1668, 0.0443], ["S", 0.8387, 0.8318, 0.989], ["S", 0.8413, 0.8331, 0.1019], ["Mo", 0.3403, 0.4989, 0.0453], ["S", 0.0046, 0.1651, 0.9884], ["S", 0.0078, 0.1658, 0.101], ["Mo", 0.5073, 0.8328, 0.046], ["S", 0.1738, 0.4992, 0.9887], ["S", 0.1735, 0.4999, 0.1015], ["Mo", 0.5055, 0.3317, 0.0456], ["S", 0.1729, 0.9993, 0.989], ["S", 0.1727, 0.001, 0.1003], ["Mo", 0.6742, 0.6664, 0.0461], ["S", 0.3408, 0.3334, 0.9885], ["S", 0.338, 0.3314, 0.1015], ["Mo", 0.8396, 0.9985, 0.0455], ["S", 0.5092, 0.6672, 0.9897], ["S", 0.5064, 0.6655, 0.1022], ["Mo", 0.6735, 0.1665, 0.0456], ["S", 0.3418, 0.8334, 0.9889], ["S", 0.3384, 0.8323, 0.1015], ["Mo", 0.8413, 0.4996, 0.0453], ["S", 0.508, 0.1669, 0.9888], ["S", 0.5056, 0.1656, 0.102], ["Mo", 0.0061, 0.8319, 0.045], ["S", 0.6731, 0.4995, 0.9895], ["S", 0.674, 0.4985, 0.1021], ["Mo", 0.0066, 0.3326, 0.0451], ["S", 0.6735, 0.9999, 0.9896], ["S", 0.6738, 0.0, 0.1025], ["O", 0.5451, 0.0177, 0.7439], ["Si", 0.482, 0.0898, 0.7792], ["O", 0.2857, 0.264, 0.7502], ["O", 0.2402, 0.5812, 0.4884], ["Si", 0.7708, 0.1324, 0.308], ["O", 0.6376, 0.1583, 0.6196], ["Si", 0.4015, 0.2471, 0.7186], ["Zn", 0.6874, 0.4102, 0.2033], ["O", 0.4122, 0.414, 0.3504], ["O", 0.259, 0.9635, 0.8795], ["O", 0.0284, 0.5582, 0.4304], ["O", 0.6752, 0.0054, 0.273], ["O", 0.0819, 0.7222, 0.7799], ["O", 0.9026, 0.972, 0.2135], ["Si", 0.8545, 0.3172, 0.2231], ["Si", 0.33, 0.072, 0.3157], ["Si", 0.7077, 0.1351, 0.5682], ["O", 0.0056, 0.4688, 0.7444], ["Si", 0.976, 0.9812, 0.7242], ["O", 0.8711, 0.6955, 0.8538], ["O", 0.9825, 0.3804, 0.4985], ["O", 0.3838, 0.6413, 0.8877], ["O", 0.1838, 0.2532, 0.6112], ["O", 0.5127, 0.3865, 0.2093], ["Si", 0.6699, 0.0977, 0.8634], ["Si", 0.2471, 0.9674, 0.6557], ["Si", 0.1373, 0.6114, 0.7684], ["O", 0.8753, 0.0998, 0.342], ["O", 0.9521, 0.3, 0.407], ["O", 0.553, 0.0978, 0.4346], ["Si", 0.9271, 0.3937, 0.4447], ["O", 0.8803, 0.4354, 0.6547], ["Si", 0.4058, 0.6961, 0.5134], ["O", 0.3593, 0.006, 0.5239], ["O", 0.7546, 0.7859, 0.5537], ["O", 0.0331, 0.1181, 0.4198], ["O", 0.0598, 0.0971, 0.6838], ["O", 0.3972, 0.0208, 0.3571], ["O", 0.1528, 0.9973, 0.6173], ["O", 0.1397, 0.3043, 0.3476], ["Si", 0.1884, 0.6682, 0.4412], ["Si", 0.5327, 0.7665, 0.8642], ["O", 0.6561, 0.7297, 0.8709], ["O", 0.1724, 0.5657, 0.8204], ["O", 0.6089, 0.5531, 0.6059], ["O", 0.1806, 0.4588, 0.57], ["Si", 0.6248, 0.6276, 0.5541], ["Si", 0.9205, 0.087, 0.8151], ["O", 0.933, 0.0208, 0.5988], ["Si", 0.8267, 0.9536, 0.5539], ["O", 0.6012, 0.614, 0.6984], ["Si", 0.2545, 0.9603, 0.2203], ["O", 0.1412, 0.8092, 0.5446], ["O", 0.8501, 0.2272, 0.689], ["O", 0.5509, 0.9089, 0.3803], ["O", 0.459, 0.7173, 0.8081], ["O", 0.1122, 0.4141, 0.6643], ["O", 0.7346, 0.7397, 0.7808], ["Si", 0.4703, 0.7632, 0.4071], ["O", 0.1485, 0.2753, 0.4987], ["O", 0.677, 0.1648, 0.3476], ["O", 0.7957, 0.1224, 0.8222], ["O", 0.6518, 0.545, 0.5112], ["O", 0.874, 0.4713, 0.2152], ["O", 0.8979, 0.0486, 0.756], ["O", 0.2892, 0.122, 0.2063], ["O", 0.3154, 0.2055, 0.8424], ["O", 0.5826, 0.9255, 0.8744], ["O", 0.2304, 0.9459, 0.28], ["O", 0.6344, 0.5038, 0.4128], ["Si", 0.203, 0.9207, 0.4977], ["Si", 0.134, 0.4094, 0.5151], ["O", 0.2662, 0.676, 0.7322], ["O", 0.1074, 0.8505, 0.1946], ["O", 0.6355, 0.8568, 0.7168], ["Si", 0.3904, 0.2606, 0.2383], ["O", 0.6976, 0.9854, 0.5606], ["Si", 0.3198, 0.5768, 0.8337], ["Si", 0.5141, 0.5114, 0.6548], ["Si", 0.5605, 0.4483, 0.4665], ["O", 0.4759, 0.6197, 0.5411], ["Si", 0.0809, 0.092, 0.6262], ["O", 0.2887, 0.3084, 0.2678], ["O", 0.8588, 0.838, 0.699], ["Si", 0.0615, 0.1125, 0.4764], ["O", 0.1423, 0.0223, 0.4841], ["O", 0.5283, 0.6685, 0.3847], ["O", 0.5102, 0.2382, 0.756], ["O", 0.7673, 0.354, 0.4499], ["Si", 0.3051, 0.8786, 0.5647], ["O", 0.3138, 0.9732, 0.7793], ["Si", 0.7923, 0.7769, 0.8365], ["O", 0.1591, 0.85, 0.6963], ["O", 0.4918, 0.7817, 0.4664], ["O", 0.6965, 0.2151, 0.2016], ["O", 0.0713, 0.9549, 0.7625], ["Si", 0.249, 0.2723, 0.8079], ["Zn", 0.4529, 0.8078, 0.7419], ["Si", 0.1623, 0.8765, 0.7548], ["O", 0.4503, 0.1995, 0.2824], ["O", 0.8666, 0.25, 0.5881], ["Zn", 0.7312, 0.0601, 0.7312], ["O", 0.9715, 0.2893, 0.1951], ["Si", 0.2124, 0.4097, 0.6223], ["O", 0.3709, 0.5117, 0.6401], ["O", 0.8665, 0.2807, 0.2804], ["Si", 0.9788, 0.4016, 0.6921], ["Zn", 0.5648, 0.0331, 0.2263], ["Si", 0.621, 0.2261, 0.4711], ["O", 0.4222, 0.4605, 0.4497], ["O", 0.3327, 0.9167, 0.6212], ["O", 0.5514, 0.1158, 0.832], ["O", 0.3816, 0.9376, 0.2053], ["O", 0.6562, 0.1799, 0.522], ["O", 0.9123, 0.0266, 0.5047], ["O", 0.245, 0.1389, 0.3429], ["O", 0.4751, 0.3609, 0.676], ["O", 0.8915, 0.9473, 0.8433], ["Si", 0.4955, 0.5115, 0.3945], ["Si", 0.7961, 0.2707, 0.6378], ["Si", 0.2688, 0.2909, 0.3259], ["O", 0.3228, 0.4381, 0.8201], ["O", 0.7275, 0.1863, 0.9095], ["O", 0.2991, 0.6869, 0.4003], ["Si", 0.5459, 0.053, 0.3782], ["O", 0.3753, 0.7838, 0.5528], ["O", 0.2055, 0.8187, 0.4546], ["Si", 0.7037, 0.759, 0.7247], ["O", 0.081, 0.2108, 0.8179], ["O", 0.3384, 0.1051, 0.6869], ["O", 0.518, 0.2891, 0.479], ["Si", 0.9989, 0.2018, 0.3777], ["H", 0.8282, 0.9546, 0.2361], ["H", 0.0307, 0.8667, 0.2022], ["H", 0.935, 0.0669, 0.2027], ["H", 0.059, 0.3243, 0.2122], ["H", 0.9482, 0.7034, 0.8346], ["H", 0.2368, 0.9629, 0.9135], ["H", 0.2757, 0.1089, 0.855], ["H", 0.3576, 0.992, 0.8787]]}, "structure_after_r2scan": {"lattice_angstrom": [[11.0, 0.0, 0.0], [-5.5, 9.526, 0.0], [0.0, 0.0, 27.573]], "sites_fractional": [["Mo", 0.193, 0.6557, 0.045], ["S", 0.8612, 0.3242, 0.9891], ["S", 0.8598, 0.3222, 0.1014], ["Mo", 0.3604, 0.989, 0.0446], ["S", 0.026, 0.6552, 0.9885], ["S", 0.0274, 0.6559, 0.1022], ["Mo", 0.1929, 0.1564, 0.0446], ["S", 0.8583, 0.8212, 0.9891], ["S", 0.8606, 0.8228, 0.1025], ["Mo", 0.3599, 0.4893, 0.0451], ["S", 0.025, 0.1554, 0.9884], ["S", 0.0275, 0.1557, 0.1017], ["Mo", 0.5271, 0.8227, 0.0452], ["S", 0.1925, 0.4885, 0.9886], ["S", 0.1932, 0.4894, 0.102], ["Mo", 0.5252, 0.3208, 0.0453], ["S", 0.1914, 0.9881, 0.9889], ["S", 0.1939, 0.9899, 0.1008], ["Mo", 0.6931, 0.6557, 0.0463], ["S", 0.3603, 0.323, 0.9883], ["S", 0.3583, 0.3217, 0.1016], ["Mo", 0.8596, 0.9887, 0.0456], ["S", 0.5286, 0.6565, 0.9892], ["S", 0.5255, 0.6557, 0.1024], ["Mo", 0.6933, 0.1564, 0.045], ["S", 0.3604, 0.8223, 0.9881], ["S", 0.3597, 0.8224, 0.1013], ["Mo", 0.861, 0.4892, 0.0457], ["S", 0.5272, 0.1561, 0.988], ["S", 0.5253, 0.1543, 0.1017], ["Mo", 0.0256, 0.8212, 0.0454], ["S", 0.6931, 0.4887, 0.9895], ["S", 0.693, 0.4864, 0.1027], ["Mo", 0.0265, 0.3225, 0.0454], ["S", 0.6941, 0.9898, 0.9887], ["S", 0.6929, 0.9898, 0.1022], ["O", 0.5342, 0.0246, 0.7406], ["Si", 0.4723, 0.0941, 0.7779], ["O", 0.2783, 0.2761, 0.7486], ["O", 0.2334, 0.5828, 0.4881], ["Si", 0.7642, 0.1364, 0.3088], ["O", 0.6316, 0.1538, 0.6211], ["Si", 0.3919, 0.2536, 0.7175], ["Zn", 0.6909, 0.4099, 0.1947], ["O", 0.407, 0.4194, 0.3505], ["O", 0.2286, 0.9555, 0.8778], ["O", 0.0206, 0.5624, 0.4316], ["O", 0.6621, 0.0067, 0.2763], ["O", 0.0735, 0.7219, 0.7775], ["O", 0.9374, 0.9908, 0.2225], ["Si", 0.8521, 0.3136, 0.2227], ["Si", 0.3302, 0.0806, 0.318], ["Si", 0.7027, 0.1369, 0.5689], ["O", 0.0022, 0.4666, 0.7456], ["Si", 0.9684, 0.9804, 0.723], ["O", 0.8592, 0.6944, 0.8557], ["O", 0.9761, 0.3804, 0.4982], ["O", 0.3783, 0.6494, 0.889], ["O", 0.1739, 0.2535, 0.6101], ["O", 0.5186, 0.3868, 0.2097], ["Si", 0.666, 0.1063, 0.8615], ["Si", 0.2412, 0.9723, 0.6544], ["Si", 0.1319, 0.6127, 0.7689], ["O", 0.8704, 0.1034, 0.3424], ["O", 0.9537, 0.3077, 0.4064], ["O", 0.5585, 0.0918, 0.4381], ["Si", 0.9222, 0.3962, 0.4442], ["O", 0.869, 0.4297, 0.6566], ["Si", 0.3988, 0.6989, 0.5125], ["O", 0.355, 0.0104, 0.523], ["O", 0.7478, 0.7875, 0.5487], ["O", 0.0345, 0.1267, 0.4181], ["O", 0.0503, 0.0942, 0.6817], ["O", 0.397, 0.0397, 0.3632], ["O", 0.146, 0.9985, 0.6152], ["O", 0.1363, 0.3112, 0.345], ["Si", 0.1818, 0.6699, 0.4401], ["Si", 0.5262, 0.7763, 0.866], ["O", 0.6504, 0.7404, 0.871], ["O", 0.1674, 0.5727, 0.8216], ["O", 0.6051, 0.5662, 0.6067], ["O", 0.1733, 0.4611, 0.5696], ["Si", 0.6173, 0.6294, 0.553], ["Si", 0.9165, 0.089, 0.8141], ["O", 0.9248, 0.0183, 0.5964], ["Si", 0.8208, 0.9554, 0.5508], ["O", 0.5868, 0.6203, 0.6992], ["Si", 0.2512, 0.9584, 0.2234], ["O", 0.1368, 0.8134, 0.5431], ["O", 0.8446, 0.2244, 0.6913], ["O", 0.5374, 0.9076, 0.3784], ["O", 0.4521, 0.7253, 0.8095], ["O", 0.1025, 0.414, 0.6636], ["O", 0.7296, 0.7397, 0.7815], ["Si", 0.4625, 0.7636, 0.406], ["O", 0.1455, 0.2788, 0.4985], ["O", 0.677, 0.1706, 0.3511], ["O", 0.7821, 0.114, 0.8165], ["O", 0.6386, 0.5358, 0.5128], ["O", 0.8753, 0.4673, 0.2119], ["O", 0.8989, 0.0535, 0.755], ["O", 0.2918, 0.1216, 0.2095], ["O", 0.3134, 0.2067, 0.8372], ["O", 0.5741, 0.9356, 0.8747], ["O", 0.236, 0.9492, 0.284], ["O", 0.6291, 0.5044, 0.4133], ["Si", 0.1994, 0.9246, 0.4962], ["Si", 0.1279, 0.4112, 0.5146], ["O", 0.2609, 0.6765, 0.7325], ["O", 0.0996, 0.8509, 0.2006], ["O", 0.6308, 0.8638, 0.7215], ["Si", 0.3949, 0.2642, 0.2388], ["O", 0.6927, 0.9885, 0.5581], ["Si", 0.3145, 0.5836, 0.8355], ["Si", 0.5065, 0.5183, 0.655], ["Si", 0.5524, 0.4447, 0.4661], ["O", 0.4692, 0.6225, 0.5399], ["Si", 0.0721, 0.0913, 0.6244], ["O", 0.2929, 0.3157, 0.2666], ["O", 0.8475, 0.8373, 0.6987], ["Si", 0.0591, 0.1177, 0.4746], ["O", 0.138, 0.0255, 0.4829], ["O", 0.5273, 0.6726, 0.3859], ["O", 0.4982, 0.2415, 0.7546], ["O", 0.7621, 0.3542, 0.4505], ["Si", 0.3001, 0.883, 0.5637], ["O", 0.3056, 0.9724, 0.7787], ["Si", 0.7857, 0.7795, 0.8376], ["O", 0.1549, 0.853, 0.6945], ["O", 0.4833, 0.7845, 0.4655], ["O", 0.6951, 0.2097, 0.2012], ["O", 0.0662, 0.9567, 0.7606], ["Si", 0.2437, 0.2791, 0.8074], ["Zn", 0.4455, 0.8146, 0.7436], ["Si", 0.1554, 0.8768, 0.7535], ["O", 0.4518, 0.2076, 0.2856], ["O", 0.8613, 0.2476, 0.5901], ["Zn", 0.7235, 0.0654, 0.7399], ["O", 0.9664, 0.2755, 0.1983], ["Si", 0.2028, 0.4099, 0.6217], ["O", 0.3612, 0.5125, 0.6392], ["O", 0.8578, 0.2839, 0.2813], ["Si", 0.971, 0.3993, 0.6935], ["Zn", 0.5592, 0.0314, 0.2249], ["Si", 0.6169, 0.2256, 0.472], ["O", 0.4161, 0.4605, 0.4496], ["O", 0.3295, 0.9242, 0.62], ["O", 0.5486, 0.123, 0.8291], ["O", 0.3736, 0.9293, 0.2081], ["O", 0.6507, 0.1898, 0.5251], ["O", 0.9087, 0.0319, 0.5025], ["O", 0.2399, 0.1455, 0.3429], ["O", 0.471, 0.3675, 0.675], ["O", 0.8896, 0.9502, 0.8421], ["Si", 0.4918, 0.5142, 0.3944], ["Si", 0.789, 0.2649, 0.6402], ["Si", 0.2661, 0.2965, 0.324], ["O", 0.3162, 0.444, 0.8212], ["O", 0.7445, 0.2086, 0.9024], ["O", 0.2908, 0.6817, 0.3997], ["Si", 0.5438, 0.0573, 0.3801], ["O", 0.3687, 0.7864, 0.5522], ["O", 0.2042, 0.8224, 0.4537], ["Si", 0.6952, 0.7622, 0.7266], ["O", 0.0756, 0.2156, 0.8181], ["O", 0.3262, 0.1118, 0.6854], ["O", 0.5093, 0.2844, 0.4764], ["Si", 0.9977, 0.2086, 0.3757], ["H", 0.8473, 0.9563, 0.2378], ["H", 0.0321, 0.8823, 0.2055], ["H", 0.9568, 0.0787, 0.2079], ["H", 0.0638, 0.3392, 0.2055], ["H", 0.9481, 0.7128, 0.8428], ["H", 0.2031, 0.9567, 0.9119], ["H", 0.2691, 0.1148, 0.8541], ["H", 0.3191, 0.9612, 0.8797]]}, "definitions": "The barrier for holes is the channel's valence edge less the insulator's, and that for electrons is the insulator's conduction edge less the channel's. By our own rule, the glass's valence edge passes over one filled level for every 20 anions, which in oxides usually puts it 0.2 to 0.7 eV under the highest, and with nitrogen can put it further. Its conduction edge passes over up to as many empty levels that are spread over fewer than ten atoms.", "run_times": ["r²SCAN and HSE06 on the channel in our DFT code, 2 runs (3 to 12 atoms): 8 to 30 s each on 16 vCPUs (AMD EPYC, Intel Xeon).", "melt, quench and vibrations of the glass with PET-MAD, 6 runs (116 atoms): 1,247 to 2,965 s each on 4 vCPUs (AMD EPYC, Intel Xeon).", "r²SCAN relaxation of the glass in our DFT code, 6 runs (116 atoms): 167 to 259 s each on 16 vCPUs (AMD EPYC, Intel Xeon).", "levels of the glass in our DFT code, once with HSE06 and twice with dielectric-dependent PBE0, 6 runs (116 atoms): 216 to 389 s each on 16 vCPUs (AMD EPYC, Intel Xeon).", "melt and quench of the film with PET-MAD, 16 runs (140 atoms): 1,826 to 2,728 s each on 4 vCPUs (AMD EPYC).", "relaxation of the sheet on the film with PET-MAD and D3, 16 runs (176 atoms): 410 to 1,169 s each on 4 vCPUs (AMD EPYC).", "r²SCAN+rVV10 relaxation of the stack in our DFT code, 16 runs (176 atoms): 52 to 173 s each on 16 vCPUs (AMD EPYC, Intel Xeon)."]}